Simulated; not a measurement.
{"formula": "Rh3Sn2S2", "space_group": "R-3m", "property": "Mössbauer parameters", "of": {"nucleus": "119Sn"}, "method": {"name": "r²SCAN", "program": "dft", "known_error": "In our tests its isomer shifts missed 27 measured ones by 0.12 mm/s on average, and its splittings were typically a quarter off, and too large for tin(II)."}, "notes": ["The parameters are for atoms at rest. The splitting has the sign of eQVzz, for the excited nucleus's tabulated quadrupole moment Q of −132 mb (Stone, IAEA, INDC(NDS)-0833, 2021). A site's number counts its element's sites in the structure's order.", "The hyperfine field rests on the calculated magnetic order, leaves out its orbital and dipolar parts, and isn't given as a value. At Sb in Pd₂MnSb it was 15% too large (Phys. Rev. C 13, OSTI 7362589).", "The isomer shift is against CaSnO₃ or SnO₂, from the density at the nucleus by a straight line that is fitted to measured shifts. How well it ranks similar crystals hasn't been tested.", "Spin–orbit coupling is left out, which can move the gradients at and beside Sn. In our tests it moved some heavy elements' by next to nothing, and Bi's in Bi₂Se₃ by over half.", "The gradients are those of the magnetic state, whose order, uneven filling of the orbitals or slight distortion can give a site a gradient or an asymmetry that the structure's symmetry forbids."], "caution": "The crystal's structure or ground state is in some doubt; see the notes after the results.", "structure": {"cell": {"a": 5.692, "c": 13.305}, "sites": [["Rh", "9d", 0.5, 0, 0.5], ["Sn", "3a", 0, 0, 0], ["Sn", "3b", 0, 0, 0.5], ["S", "6c", 0, 0, 0.2877]], "relaxed_in": "r²SCAN", "starting_structure": "a calculated one from the Materials Project"}, "values": {"sites": {"Sn1": {"isomer_shift_mm_per_s": 2.13, "quadrupole_splitting_mm_per_s": 2.47, "Vzz_1e21_V_per_m2": -29.8, "asymmetry": 0, "Vzz_axis": "along c", "contact_hyperfine_field_T": null}, "Sn2": {"isomer_shift_mm_per_s": 2.21, "quadrupole_splitting_mm_per_s": -2.43, "Vzz_1e21_V_per_m2": 29.3, "asymmetry": 0, "Vzz_axis": "along c (towards a neighbouring S)", "contact_hyperfine_field_T": null}}, "mean_isomer_shift_mm_per_s": 2.17}, "ground_state": {"method": "r²SCAN", "program": "dft", "energy_above_hull_meV_per_atom": 15, "magnetic_order": "ferromagnetic", "kind_of_order_is_decided_in_this_method": false}, "notes_on_the_results": {"notes": ["At Sn1 the calculation gives a contact hyperfine field of +19.9 T, counted as positive along the crystal's net spin moment.", "At Sn2 the calculation gives a contact hyperfine field of +25.7 T, counted as positive along the crystal's net spin moment.", "By Löwdin's projections, Sn1's valence shell holds 1.51 s and 2.36 p electrons, of which the p orbital along the axis of Vzz holds 1.01 electrons, and the two across it 0.68 each on average; Sn2's valence shell holds 1.54 s and 2.31 p electrons, of which the p orbital along the axis of Vzz holds 0.55 electrons, and the two across it 0.88 each on average. These counts move charge from anions to cations, so they compare only between sites with like neighbours, and to about 0.03 electron. They can explain a change of tens of percent in a gradient, but no smaller one. In a few test crystals an s electron was worth about +3.6 mm/s of shift, and a p electron −0.4.", "The remaining notes are on the crystal's structure and ground state.", "The magnetic order is undecided, since the lowest states are too close to rank with confidence. DFT often gives a metal weak moments that the real one lacks, so this one's may not be real."]}, "run_times": {"this_property": ["r²SCAN single point with electric field gradients, 2 runs (7 atoms, spin-polarised): 35 s (12×12×12 k-mesh) and 50 s (15×15×15 k-mesh) on 16 vCPUs.", "r²SCAN single point (7 atoms, 9×9×9 k-mesh, spin-polarised): 31 s on 4 vCPUs (AMD EPYC).", "Together these used 25 vCPU-minutes."]}}